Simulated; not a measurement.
{"formula": "LiSrRhH6", "space_group": "F-43m", "property": "relaxed structure and formation energy", "method": {"name": "r²SCAN", "program": "dft", "known_error": "On compounds other than oxides and halides in our tests, it missed measured formation enthalpies by 0.06 eV per atom and volumes by 1.6% on average. Its competing phases and elements may have used any of our builds. Put on one zero, their energies agreed within 0.13 meV per atom in nine of ten, but about one magnetic run in fifty ended in another state."}, "notes": ["A learned potential took the relaxation's first steps, and DFT finished it. No distortion of lower symmetry was looked for, except any that an order of spins or orbitals brings, so the crystal may be unstable against one.", "The hull is built from a list of measured and predicted phases of these elements, in the same method. Most of those were relaxed by a learned potential and then loosely by DFT, which in a few left the potential's cell as it was.", "In our tests the cohesive energies of 22 transition metals missed by 0.4 eV per atom on average, and a compound carries its elements' errors in proportion.", "The formation energy leaves out zero-point energy, which matters with so much hydrogen.", "The formation energy is relative to bcc Li, fcc Sr (ferromagnetic in r²SCAN, unlike the real metal; the moments lower that metal by about 8 meV per Sr atom), fcc Rh and H₂ molecules.", "Our list of phases has no other structure of this formula, so none was compared.", "The gap in r²SCAN is typically 20 to 30% too narrow, by our tests."], "values": {"formation_energy_eV_per_atom": -0.56, "energy_above_hull_meV_per_atom": 0, "cohesive_energy_eV_per_atom": 3.1, "band_gap_eV": 3.51, "gap_is_direct": false, "least_direct_gap_eV": 3.52, "density_g_per_cm3": 3.48, "volume_Å3_per_atom": 10.78, "magnetic_order": "none", "dimensions_of_bonding": 3, "is_polar": false, "nearest_neighbours_Å": {"Rh–H": 1.65, "Li–H": 2.58, "Sr–H": 2.58}, "neighbours": {"Li": "12 H at 2.58 Å [LiH₁₂ cuboctahedron]", "Sr": "12 H at 2.58 Å [SrH₁₂ cuboctahedron]", "Rh": "6 H at 1.65 Å [RhH₆ octahedron]", "H": "1 Rh at 1.65 Å, 2 Li at 2.58 Å and 2 Sr at 2.58 Å"}, "shortest_distances_of_other_pairs_Å": {"Li–Rh": 3.16, "Sr–Rh": 3.16, "Li–Sr": 3.65}, "lowest_mixture_of_other_formulas": [{"formula": "Sr3Rh2H12", "space_group": "P-3m1", "share_of_atoms": 0.63, "formation_energy_eV_per_atom": -0.607, "structure_is_by_analogy": true}, {"formula": "Li3RhH6", "space_group": "Pnma", "share_of_atoms": 0.37, "formation_energy_eV_per_atom": -0.474, "structure_is_from": "the Materials Project"}], "energy_above_that_mixture_meV_per_atom": -2}, "structure": {"cell": {"a": 7.294}, "sites": [["Li", "4a", 0, 0, 0], ["Sr", "4b", 0.5, 0.5, 0.5], ["Rh", "4c", 0.25, 0.25, 0.25], ["H", "24g", 0.0233, 0.25, 0.25]], "relaxed_in": "r²SCAN", "before_relaxation": {"source": "a calculated one, made by putting other elements into a structure from the Materials Project or the Crystallography Open Database and relaxing it with the learned potential PET-OMat", "space_group": "F-43m", "cell": {"a": 7.277}, "sites": [["Li", "4a", 0, 0, 0], ["Sr", "4b", 0.5, 0.5, 0.5], ["Rh", "4c", 0.25, 0.25, 0.25], ["H", "24g", 0.0214, 0.25, 0.25]]}}, "notes_on_the_results": {"notes": ["Through its 12 H, Li shares faces with 6 Sr and 4 Rh, and corners with 12 Li. Through its 12 H, Sr shares faces with 6 Li and 4 Rh, and corners with 12 Sr. Through its 6 H, Rh shares faces with 4 Li and 4 Sr.", "No moments survive from a start with parallel spins.", "The band gap is indirect, from W to X. The least direct gap lies at X."]}, "run_times": {"relaxation_and_ground_state": ["r²SCAN single point, 2 runs (9 atoms): 5 s (7×7×7 k-mesh) and 6 s (5×5×5 k-mesh, spin-polarised) on 4 vCPUs (Intel Xeon).", "r²SCAN relaxation (9 atoms, 5×5×5 k-mesh, 5 steps): 6 s on 4 vCPUs (Intel Xeon).", "r²SCAN single point with band energies, 2 runs (9 atoms, 5×5×5 k-mesh): 5 s (bands at 13 k-points) and 8 s (bands at 31 k-points) on 4 vCPUs.", "Together these used 2.0 vCPU-minutes."]}}